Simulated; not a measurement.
{"formula": "RhCu3Al6", "space_group": "Pnnm", "property": "optical response and colour of a metal", "method": {"name": "r²SCAN", "program": "dft", "known_error": "In our tests on 21 metals, its reflectance near 633 nm missed the measured one by 4 percentage points in the median, but by 19 to 28 in copper, TiN and AuAl₂, and in an earlier test by 38 in VN."}, "notes": ["The spectrum is that of independent particles, without local fields or spin–orbit coupling. The free electrons' damping isn't calculated, but taken as 0.1 eV. The transitions between bands are smeared by 0.1 eV, and their lifetimes, which would smooth peaks and dips, are left out.", "A reflectance is a flat surface's at normal incidence, and the colour is that of its mirror reflection in daylight. They and ε are means over polarisations. The film is free-standing and has that mean ε, and the sunlight is AM1.5G. The sphere is far smaller than the wavelength, and a value for a range is a mean over photon energy. The dip is the lowest clear local minimum from 390 to 750 nm, and its place is only rough.", "r²SCAN puts the filled d bands of Cu too high, so any transitions from them begin too low, in a true metal by some tenths of an eV.", "The lowest plasmon is taken as the first energy at which ε₁ rises through zero with an ε₂ under 2, or under 5 if that zero is sharp. The strongest peak of energy loss can lie far higher. Over 8 eV ε₁ often grazes zero, so the plasmon can be many eV wide, and another zero could have counted. Its energy hasn't been tested against measurement."], "structure": {"cell": {"a": 7.13, "b": 9.968, "c": 4.128}, "sites": [["Rh", "2a", 0, 0, 0], ["Cu", "2c", 0, 0.5, 0], ["Cu", "4g", 0.3357, 0.1402, 0], ["Al", "4g", 0.0021, 0.2526, 0], ["Al", "4g", 0.3177, 0.8877, 0], ["Al", "4g", 0.3441, 0.585, 0]], "relaxed_in": "r²SCAN", "starting_structure": "a calculated one from the Alexandria database"}, "values": {"unscreened_plasma_energy_of_free_electrons_eV": 5.78, "least_unscreened_plasma_energy_over_polarisations_eV": 5.04, "polarisation_of_plasmon_and_onset": "along c", "lowest_plasmon_eV": 16.68, "interband_onset_eV": null, "reflectance_percent": {"450 nm": 60, "550 nm": 62, "633 nm": 54, "650 nm": 54}, "permittivity_at_633_nm": {"ε1": 3.6, "ε2": 23}, "dip_in_reflectance": {"wavelength_nm": 660, "reflectance_percent": 54}, "interband_ε2": {"0.5 eV": 60, "0.75 eV": 35, "1 eV": 23, "1.25 eV": 22, "1.5 eV": 21, "2 eV": 24, "3 eV": 16, "5 eV": 7.4}, "colour_CIELAB": {"L*": 82, "a*": -5, "b*": 0, "C*": 5}, "sunlight_absorbed_by_an_opaque_piece_percent": 36, "daylight_through_a_10_nm_film_percent": 16, "width_of_hyperbolic_range_eV": 0.0, "absorption_of_a_small_sphere_in_water_um2_per_um3": {"400 to 700 nm": 13, "700 to 1350 nm": 5.6}, "mean_interband_ε2_from_800_to_2500_nm": 29}, "ground_state": {"method": "r²SCAN", "program": "dft", "energy_above_hull_meV_per_atom": 83, "magnetic_order": "none"}, "notes_on_the_results": {"notes": ["The free electrons' plasma energy is 5.78 eV (5.9 along a, 5.0 along b and 6.4 along c). The plasmon is given for light polarised along c, where the crystal conducts best. That polarisation's ε₁ first rises through zero at 1.98 eV, but with an ε₂ of 21 that is too damped to count as a plasmon. The lowest zero that is sharp, or has little loss, is the plasmon at 16.68 eV.", "Up to 8 eV, the mean ε₂ of the transitions between bands has a local peak of 28 at 2.2 eV. For light polarised along c, the ε₂ of the transitions between bands is already over 1 at 0.3 eV, the lowest energy that is looked at, so no onset is given. A clear window, in which it stays under 1 just above the plasmon, is looked for only where the plasmon lies under 5 eV.", "At 633 nm, by axis, ε is 0.67 + 24i along a, 10 + 25i along b and −0.25 + 21i along c. Depending on the polarisation, it reflects 56% along a, 53% along b and 55% along c, a contrast of 4 points by the unrounded values.", "The absorption of a small sphere of it in water has no strong, clear peak between 0.5 and 5 eV, but rises to 72 μm² per μm³ by 5 eV. The sphere's plasmon needs ε₁ near −3.5 and a small ε₂.", "From 1.38 eV to 1.97 eV, ε₁ is negative for one polarisation and positive for another, and that is the widest of several such stretches. But to count as hyperbolic it has to be larger in size than ε₂ in both, and no such range is 0.05 eV wide. Within that stretch it comes nearest at 1.74 eV, where ε is −1.6 + 22i along a, 5.3 + 21i along b and −5.3 + 20i along c.", "The remaining notes are on the crystal's structure and ground state.", "The crystal lies 83 meV per atom above another structure of this formula, one built by analogy with a form of CoCu₃Al₆, in space group P3m1."]}, "run_times": {"this_property": ["r²SCAN single point with independent-particle optics (20 atoms, 216 k-points, 108-point k-mesh for the optics, 195 bands, k·p interpolation between the k-points): 83 s on 16 vCPUs (Intel Xeon)."]}}